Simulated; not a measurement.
{"formula": "Sc5SnGe2", "space_group": "I4/mcm", "property": "electric field gradients and quadrupole couplings", "method": {"name": "r²SCAN", "program": "dft", "known_error": "In our tests on 74 crystals, none a known magnet or with a U, 83 quadrupole couplings lay typically 10% from the measured ones, but small ones can be far off, and in four salts with nearly degenerate d orbitals Fe's Mössbauer splittings were mostly 1.6 to 3 times too large."}, "notes": ["The gradients are for atoms at rest. Vzz is the tensor's principal value of largest size. A coupling is the size of eQVzz/h, for the isotope's tabulated quadrupole moment Q (Stone, IAEA, INDC(NDS)-0833, 2021). A site's number counts its element's sites in the structure's order.", "Spin–orbit coupling is left out, which can move the gradients at and beside Sn. In our tests it moved some heavy elements' by next to nothing, and Bi's in Bi₂Se₃ by over half.", "The gradients are those of the magnetic state, whose order, uneven filling of the orbitals or slight distortion can give a site a gradient or an asymmetry that the structure's symmetry forbids. Where it makes a site's atoms differ, the largest is given. An NQR line leaves out the hyperfine field of that order, which would split it."], "caution": "Some of these results are doubtful; see the notes after them.", "structure": {"cell": {"a": 7.35, "c": 12.674}, "sites": [["Sc", "4c", 0, 0, 0], ["Sc", "16l", 0.1557, 0.6557, 0.1425], ["Sn", "4a", 0, 0, 0.25], ["Ge", "8h", 0.3531, 0.8531, 0]], "relaxed_in": "r²SCAN", "starting_structure": "a calculated one from the Alexandria database"}, "values": {"sites": {"Sc1": {"Vzz_1e21_V_per_m2": 4.56, "asymmetry": 0.0, "Vzz_axis": "along c", "isotope": "45Sc", "quadrupole_coupling_size_MHz": 24.3, "highest_NQR_line_MHz": 5.2}, "Sc2": {"Vzz_1e21_V_per_m2": -1.49, "asymmetry": 0.73, "Vzz_axis": "towards a neighbouring Ge", "isotope": "45Sc", "quadrupole_coupling_size_MHz": 7.95, "highest_NQR_line_MHz": 1.61}, "Sn": {"Vzz_1e21_V_per_m2": 0.21, "asymmetry": 0.0}, "Ge": {"Vzz_1e21_V_per_m2": 4.83, "asymmetry": 0.53, "isotope": "73Ge", "quadrupole_coupling_size_MHz": 22.9, "highest_NQR_line_MHz": 3.73}}}, "ground_state": {"method": "r²SCAN", "program": "dft", "energy_above_hull_meV_per_atom": 46, "magnetic_order": "ferromagnetic"}, "notes_on_the_results": {"notes": ["At Sn and Ge, a coarser mesh of k-points may change the gradient by up to a quarter, or by 0.04 × 10²¹ V/m² where it is small.", "The remaining notes are on the crystal's structure and ground state.", "DFT often gives a metal weak moments that the real one lacks, so this one's may not be real."]}, "run_times": {"this_property": ["r²SCAN single point with electric field gradients, 2 runs (16 atoms, spin-polarised): 27 s (245 k-points) and 59 s (600 k-points) on 16 vCPUs (AMD EPYC)."]}}